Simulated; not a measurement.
{"formula": "Mg3MnN3", "space_group": "P6_3/mmc", "property": "refractive index and optical absorption", "method": {"name": "r²SCAN by independent particles, moved to HSE06's gap, without excitons, local fields, phonons or spin–orbit coupling", "program": "dft", "known_error": "We have no test on magnets, and in our tests on 54 other crystals with direct gaps over 1.2 eV, it missed the refractive index measured below the gap by 3% on average."}, "notes": ["In a magnet one shift for all transitions is crude, and those within an ion's own shell, which colour many such crystals, are missing.", "The onsets share the error of HSE06's gap. In our tests on 44 magnetic insulators of 3d metals, HSE06 missed the measured gap, mostly an edge of absorption, by 0.7 eV on average, and was usually too wide.", "The remaining notes are on the crystal's structure and ground state.", "r²SCAN can choose the wrong magnetic order, or give one to a crystal that really has none."], "caution": "The crystal's structure or ground state is in some doubt; see the notes after the results.", "values": {"refractive_index_at_long_wavelengths": 2.73, "electronic_permittivity": 7.47, "refractive_index_at_589_nm": 2.54, "refractive_index_at_589_nm_by_polarisation": {"across c": 2.71, "along c": 2.64}, "birefringence_at_long_wavelengths": 0.725, "birefringence_at_589_nm": 0.075, "abbe_number": null, "onset_of_direct_absorption_at_1_per_μm_eV": 1.67, "onset_above_band_gap_eV": 0.0, "onset_of_direct_absorption_at_10_per_μm_eV": 1.71, "direct_absorption_at_589_nm_per_μm": 15, "efficiency_of_an_ideal_solar_cell_0.5_μm_thick_by_direct_absorption_percent": 29.5}, "structure": {"cell": {"a": 6.857, "c": 4.302}, "sites": [["Mg", "6h", 0.8284, 0.6568, 0.25], ["Mn", "2c", "1/3", "2/3", 0.25], ["N", "6h", 0.1848, 0.3696, 0.25]], "relaxed_in": "r²SCAN", "starting_structure": "a guess, made by putting other elements into another crystal's structure, and relaxing or resizing it with learned potentials"}, "ground_state": {"method": "r²SCAN", "program": "dft", "energy_above_hull_meV_per_atom": 119, "magnetic_order": "antiferromagnetic"}, "notes_on_the_results": {"notes": ["Every transition is moved up by 0.61 eV, which makes the least direct gap 1.67 eV, as in HSE06. That is also its band gap, to within 0.02 eV.", "The transition across r²SCAN's least direct gap, at L, is allowed: its Kane energy 2|p|²/m is 1.26 eV, as a mean over polarisations (0.00 across c and 3.8 along c).", "Some polarisation reaches 1 per μm at 1.67 eV, and at 2.03 eV all of them do, a spread of 0.36 eV. By axis, it is first reached at 2.03 eV across c and 1.67 eV along c.", "Up to 9 eV, the mean ε₂, smoothed by 0.1 eV, has 6 peaks, of which the lowest in energy and the most prominent are 7.4 at 1.9 eV, 6.5 at 2.9 eV, 5.7 at 4.7 eV and 8.2 at 6.0 eV.", "Light of 589 nm lies above the direct gap, so the index there is the real part of a complex one, which we haven't tested and which can change fast with the wavelength. The mean index doesn't rise from 656 nm to 486, where it is 3.24 and 2.82, so it has no Abbe number.", "Sunlight (AM1.5G) offers 23.6 mA/cm² above the band gap of 1.66 eV, of which a film 500 nm thick on a mirror, with no reflection at its front, absorbs 23.5. With only the radiative loss of a perfect absorber with that gap, a film's efficiency would be 29.5%.", "The remaining notes are on the crystal's structure and ground state.", "The crystal's relaxation began in space group P6_3/m with 14 atoms in the primitive cell, and ended within 0.03 Å of the higher symmetry of space group P6_3/mmc.", "Another structure of this formula, one built by analogy with a form of Ca₃MnN₃, in space group Cmcm, lies 36 meV per atom below the crystal.", "Without a U, the gap in r²SCAN of a compound with moments on an open d shell can be several times too narrow."]}, "run_times": {"this_property": ["HSE06 single point with band energies (14 atoms, 45 k-points, bands at 5 k-points, spin-polarised): 47 s on 16 vCPUs (AMD EPYC).", "r²SCAN single point with independent-particle optics (14 atoms, 324 k-points, 110 bands, k·p interpolation between the k-points, spin-polarised): 40 s on 16 vCPUs (AMD EPYC).", "r²SCAN single point with independent-particle optics (14 atoms, 324 k-points, 1 k-point for the optics, 29 empty bands, spin-polarised): 26 s on 16 vCPUs (AMD EPYC).", "Together these used 30 vCPU-minutes."]}}